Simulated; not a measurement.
{"formula": "CaAu8Sn3", "space_group": "R3m", "property": "electric field gradients and quadrupole couplings", "method": {"name": "r²SCAN", "program": "dft", "known_error": "These runs use's own PAW data, which differ from the ground state's."}, "notes": ["The gradients are for atoms at rest. Vzz is the tensor's principal value of largest size. A coupling is the size of eQVzz/h, for the isotope's tabulated quadrupole moment Q (Stone, IAEA, INDC(NDS)-0833, 2021). A site's number counts its element's sites in the structure's order.", "Spin–orbit coupling is left out, which can move the gradients at and beside Au and Sn. In our tests it moved some heavy elements' by next to nothing, and Bi's in Bi₂Se₃ by over half."], "caution": "Some of these results are doubtful; see the notes after them.", "structure": {"cell": {"a": 5.589, "c": 27.656}, "sites": [["Ca", "3a", 0, 0, 0], ["Au", "3a", 0, 0, 0.1891], ["Au", "3a", 0, 0, 0.6882], ["Au", "9b", 0.166, 0.834, 0.2731], ["Au", "9b", 0.1674, 0.8326, 0.7709], ["Sn", "3a", 0, 0, 0.3867], ["Sn", "3a", 0, 0, 0.5057], ["Sn", "3a", 0, 0, 0.8716]], "relaxed_in": "r²SCAN", "starting_structure": "a calculated one from the Alexandria database"}, "values": {"sites": {"Ca": {"Vzz_1e21_V_per_m2": -0.22, "asymmetry": 0.0, "isotope": "43Ca", "quadrupole_coupling_size_MHz": 0.215, "highest_NQR_line_MHz": 0.046}, "Au1": {"Vzz_1e21_V_per_m2": -23.4, "asymmetry": 0.0, "Vzz_axis": "along c", "isotope": "197Au", "quadrupole_coupling_size_MHz": 309, "highest_NQR_line_MHz": 155}, "Au2": {"Vzz_1e21_V_per_m2": -26.1, "asymmetry": 0.0, "Vzz_axis": "along c", "isotope": "197Au", "quadrupole_coupling_size_MHz": 345, "highest_NQR_line_MHz": 173}, "Au3": {"Vzz_1e21_V_per_m2": -25.9, "asymmetry": 0.08, "Vzz_axis": "at 35° to its shortest bond (to Au)", "isotope": "197Au", "quadrupole_coupling_size_MHz": 343, "highest_NQR_line_MHz": 172}, "Au4": {"Vzz_1e21_V_per_m2": -23.5, "asymmetry": 0.09, "Vzz_axis": "at 33° to its shortest bond (to Au)", "isotope": "197Au", "quadrupole_coupling_size_MHz": 311, "highest_NQR_line_MHz": 156}, "Sn1": {"Vzz_1e21_V_per_m2": 3.74, "asymmetry": 0.0}, "Sn2": {"Vzz_1e21_V_per_m2": -2.84, "asymmetry": 0.0}, "Sn3": {"Vzz_1e21_V_per_m2": -5.47, "asymmetry": 0.0}}}, "ground_state": {"method": "r²SCAN", "program": "dft", "energy_above_hull_meV_per_atom": 112, "magnetic_order": "none"}, "notes_on_the_results": {"notes": ["By Löwdin's projections in the DFT code, Au2's d orbitals hold 9.73 electrons, and dxy + dx²−y² − (dxz + dyz)/2 − dz² is +0.03, with z along the axis of Vzz; Au3's d orbitals hold 9.73 electrons, and dxy + dx²−y² − (dxz + dyz)/2 − dz² is +0.02, with z along the axis of Vzz; Au4's d orbitals hold 9.72 electrons, and dxy + dx²−y² − (dxz + dyz)/2 − dz² is +0.01, with z along the axis of Vzz. These counts move charge from anions to cations, so they compare only between sites with like neighbours, and to about 0.03 electron. A positive imbalance makes Vzz more positive, but uneven p orbitals, which aren't counted, often outweigh it.", "The gradient at Au1, Au2, Au3 and Au4 is less sure than the known error says. Those of linear gold(I) were 11 to 38% too small, and those of square-planar gold(III) up to 1.9 mm/s off, most of all where the measured one is near zero.", "At Ca, Sn1, Sn2 and Sn3, a coarser mesh of k-points may change the gradient by up to a quarter, or by 0.04 × 10²¹ V/m² where it is small."]}, "run_times": {"this_property": ["r²SCAN single point with electric field gradients (12 atoms, 864 k-points): 3.5 min on 4 vCPUs (Intel Xeon).", "r²SCAN single point with electric field gradients on a coarser k-mesh as a check (12 atoms, 392 k-points): 42 s on 4 vCPUs (Intel Xeon).", "r²SCAN single point (12 atoms, 392 k-points): 92 s on 4 vCPUs (Intel Xeon).", "Together these used 23 vCPU-minutes."]}}